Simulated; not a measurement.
{"material": "TiB on diamond(111)", "family": "contacts to diamond", "design": {"semiconductor": "diamond", "face": "(111)", "contact": "TiB", "termination": null}, "name": "TiB on diamond(111)", "semiconductor": "diamond", "semiconductor_face": "(111)", "contact": "TiB", "contact_structure": "relaxed from COD 9008946", "contact_space_group": "Pnma", "spin": "none, so any magnetic order is left out", "terminating_element": null, "segregated_element": null, "method": "Periodic cells of alternating semiconductor and contact, each with two interfaces and its own orientation of the contact, which takes the strain. The learned potential PET-MAD chose each cell's endings and arrangement. Our DFT code then relaxed all but the semiconductor's middle in r²SCAN (PAW, 480 eV). A barrier joins r²SCAN's Fermi level to the bulk's HSE06 band edges through the electrostatic potential in that middle, with spin–orbit coupling in the valence edge. It and the interface energy are means of the cell's two interfaces. The interface energy is against the bulk semiconductor and the strained contact, whose strain energy is the learned potential's, at the chemical potentials given, which are in the middle of any range that is left free, and against the pure element for any added atoms. That with no reservoir has each cell at the potentials that favour it least, of those that the two crystals allow. A relaxation has settled once its forces are under 0.12 eV/Å and the next step promises under 0.03 eV, or once they are under 0.35 eV/Å and two steps have gained under 0.03 eV.", "check_against_measurements": {"summary": "This method failed its comparison with measurements on such contacts. Against published hole barriers of 38 contacts on bare or terminated diamond, it was 0.62 eV off (root mean square), and 0.31 eV too high on average. The difference between two contacts or terminations was 0.66 eV off, which ties with the 0.67 eV of predicting none. Compounds and interface energies are unchecked. That comparison came before terminated faces were made to keep their order, and a rerun of most of those cases was no better. The calculated gap is 5.30 eV, against a measured 5.47 (as quoted by Baumann and Nemanich, Journal of Applied Physics 83, 2072, 1998). So these values are this method's, and aren't known to be a real contact's.", "properties": {}}, "notes": ["with one cell, the barrier is that of the arrangement found, and another search could give a different one", "every interface is clean and at 0 K; the search lets the outer 3 to 4 Å of each crystal mix, which for a reactive metal can take up most or all of the contact, as that may be only 11 Å thick", "the search is short and can miss the lowest arrangement, and the barriers have no image lowering or band bending", "the k-mesh is shifted to leave out the zone's centre, so states at a band's very edge aren't sampled; a negative barrier means that the Fermi level lies in the band, and its size is rough", "VASP supplied the band edges' small steps from the k-mesh to the true extrema, and the spin–orbit shift"], "electron_barrier_eV": 3.78, "hole_barrier_eV": 1.52, "hse06_band_gap_eV": 5.3, "interface_energy_J_per_m2": 2.82, "interface_energy_with_no_reservoir_J_per_m2": 3.87, "values_are": "means over the cells", "cells_without_a_result": 0, "barrier_standard_error_eV": 0.14, "barrier_standard_error_is": "from the 0.14 eV by which such a contact's cells usually scatter", "chemical_potentials_against_the_elements_eV": {"C": 0.0, "Ti": -0.9, "B": -0.9}, "cells": [{"contact_face": "(100)", "contact_strains_percent": [3.3, -4.3], "area_angstrom2": 54.9, "formula": "C180B40Ti48", "electron_barrier_eV": 3.78, "hole_barrier_eV": 1.52, "interface_energy_J_per_m2": 2.82, "k_mesh": [6, 2, 1], "largest_force_eV_per_angstrom": 0.208, "relaxation_settled": true, "thickest_mixed_layer_angstrom": 0.0, "contact_atoms": 88, "contact_atoms_over_3.6_angstrom_from_the_semiconductors": 62, "structure_from_the_learned_potential": {"lattice_angstrom": [[0.0, 4.361, 0.0], [-12.589, 0.0, 0.0], [4.625, 1.132, 36.019]], "species": ["Ti", "Ti", "Ti", "Ti", "B", "B", "B", "B", "B", "B", "B", "B", "Ti", "Ti", "Ti", "Ti", "Ti", "Ti", "Ti", "Ti", "C", "C", "C", "C", "C", "C", "C", "C", "C", "C", "C", "C", "C", "C", "C", "C", "C", "C", "C", "C", "C", "C", "C", "C", "C", "C", "C", "C", "C", "C", "C", "C", "C", "C", "C", "C", "C", "C", "C", "C", "C", "C", "C", "C", "C", "C", "C", "C", "C", "C", "C", "C", "C", "C", "C", "C", "C", "C", "C", "C", "C", "C", "C", "C", "C", "C", "C", "C", "C", "C", "C", "C", "C", "C", "C", "C", "C", "C", "C", "C", "C", "C", "C", "C", "C", "C", "C", "C", "C", "C", "C", "C", "C", "C", "C", "C", "C", "C", "C", "C", "C", "C", "C", "C", "C", "C", "C", "C", "C", "C", "C", "C", "C", "C", "C", "C", "C", "C", "C", "C", "C", "C", "C", "C", "C", "C", "C", "C", "C", "C", "C", "C", "C", "C", "C", "C", "C", "C", "C", "C", "C", "C", "C", "C", "C", "C", "C", "C", "C", "C", "C", "C", "C", "C", "C", "C", "C", "C", "C", "C", "C", "C", "C", "C", "C", "C", "C", "C", "C", "C", "C", "C", "C", "C", "C", "C", "C", "C", "C", "C", "Ti", "Ti", "Ti", "Ti", "Ti", "Ti", "Ti", "Ti", "B", "B", "B", "B", "B", "B", "B", "B", "Ti", "Ti", "Ti", "Ti", "Ti", "Ti", "Ti", "Ti", "B", "B", "B", "B", "B", "B", "B", "B", "Ti", "Ti", "Ti", "Ti", "Ti", "Ti", "Ti", "Ti", "B", "B", "B", "B", "B", "B", "B", "B", "Ti", "Ti", "Ti", "Ti", "Ti", "Ti", "Ti", "Ti", "B", "B", "B", "B", "B", "B", "B", "B", "Ti", "Ti", "Ti", "Ti"], "cartesian_positions_angstrom": [[-12.486, 0.628, -12.975], [-3.051, 0.654, -12.955], [-9.335, 0.668, -12.939], [-6.194, 0.696, -12.924], [-12.489, 2.774, -12.075], [-6.192, 2.852, -12.044], [-9.35, 2.822, -12.048], [-3.036, 2.805, -12.052], [-1.462, 1.87, -11.791], [-10.924, 1.867, -11.758], [-4.609, 1.904, -11.698], [-7.774, 1.922, -11.689], [-4.577, 3.97, -10.581], [-7.792, 4.008, -10.566], [-10.977, 3.854, -10.535], [-1.429, 3.804, -10.496], [-12.519, 1.577, -10.185], [-2.929, 1.641, -10.142], [-9.434, 1.731, -10.1], [-6.181, 1.917, -10.042], [-1.276, 0.747, -8.526], [-12.585, 2.96, -8.528], [-11.293, 0.743, -8.518], [-7.556, 2.871, -8.483], [-5.033, 2.899, -8.477], [-2.519, 2.936, -8.485], [-10.073, 2.933, -8.464], [-3.811, 0.698, -8.47], [-8.776, 0.672, -8.438], [-6.316, 0.642, -8.432], [-1.262, 3.652, -8.016], [-12.586, 1.483, -8.011], [-11.324, 3.653, -8.005], [-2.52, 1.46, -7.985], [-3.786, 3.627, -7.98], [-5.047, 1.423, -7.973], [-10.061, 1.452, -7.972], [-8.804, 3.613, -7.964], [-7.55, 1.412, -7.959], [-6.294, 3.602, -7.944], [0.008, 1.472, -6.448], [-1.255, 3.649, -6.438], [-11.33, 3.658, -6.43], [-2.526, 1.462, -6.433], [-3.781, 3.635, -6.418], [-10.064, 1.458, -6.421], [-5.051, 1.449, -6.408], [-8.804, 3.619, -6.403], [-6.293, 3.606, -6.392], [-7.542, 1.439, -6.395], [-1.257, 2.191, -5.936], [-11.325, 2.2, -5.931], [-0.002, 0.017, -5.927], [-10.064, 0.0, -5.912], [-2.517, 0.006, -5.923], [-3.785, 2.181, -5.914], [-8.804, 2.171, -5.9], [-5.039, 4.353, -5.902], [-6.298, 2.165, -5.878], [-7.55, 4.343, -5.891], [-11.331, 2.188, -4.378], [-1.264, 2.185, -4.378], [0.005, 0.004, -4.37], [-2.516, 0.004, -4.371], [-10.073, -0.001, -4.362], [-3.774, 2.172, -4.367], [-8.809, 2.172, -4.358], [-6.291, 2.172, -4.342], [-7.553, -0.01, -4.353], [-5.036, 4.359, -4.359], [-3.776, 0.722, -3.85], [-5.028, 2.904, -3.849], [-1.255, 0.73, -3.861], [-2.521, 2.91, -3.857], [-11.329, 0.736, -3.855], [-0.003, 2.905, -3.861], [-8.811, 0.722, -3.846], [-10.069, 2.903, -3.854], [-6.295, 0.719, -3.842], [-7.553, 2.9, -3.842], [-3.777, 0.727, -2.313], [-5.036, 2.907, -2.313], [-1.259, 0.727, -2.313], [-2.518, 2.907, -2.313], [-11.33, 0.727, -2.313], [0.0, 2.907, -2.313], [-8.812, 0.727, -2.313], [-10.071, 2.907, -2.313], [-6.294, 0.727, -2.313], [-7.553, 2.907, -2.313], [-2.518, 1.454, -1.799], [-3.777, 3.634, -1.799], [0.0, 1.454, -1.799], [-1.259, 3.634, -1.799], [-10.071, 1.454, -1.799], [-11.33, 3.634, -1.799], [-7.553, 1.454, -1.799], [-8.812, 3.634, -1.799], [-5.036, 1.454, -1.799], [-6.294, 3.634, -1.799], [-2.518, 1.454, -0.257], [-3.777, 3.634, -0.257], [0.0, 1.454, -0.257], [-1.259, 3.634, -0.257], [-10.071, 1.454, -0.257], [-11.33, 3.634, -0.257], [-7.553, 1.454, -0.257], [-8.812, 3.634, -0.257], [-5.036, 1.454, -0.257], [-6.294, 3.634, -0.257], [-1.259, 2.18, 0.257], [-2.518, 4.361, 0.257], [-11.33, 2.18, 0.257], [0.0, 4.361, 0.257], [-8.812, 2.18, 0.257], [-10.071, 4.361, 0.257], [-6.294, 2.18, 0.257], [-7.553, 4.361, 0.257], [-3.777, 2.18, 0.257], [-5.036, 4.361, 0.257], [-1.259, 2.18, 1.799], [-2.518, 4.361, 1.799], [-11.33, 2.18, 1.799], [0.0, 4.361, 1.799], [-8.812, 2.18, 1.799], [-10.071, 4.361, 1.799], [-6.294, 2.18, 1.799], [-7.553, 4.361, 1.799], [-3.777, 2.18, 1.799], [-5.036, 4.361, 1.799], [0.0, 2.907, 2.313], [-1.259, 0.727, 2.313], [-10.071, 2.907, 2.313], [-11.33, 0.727, 2.313], [-7.553, 2.907, 2.313], [-8.812, 0.727, 2.313], [-5.036, 2.907, 2.313], [-6.294, 0.727, 2.313], [-2.518, 2.907, 2.313], [-3.777, 0.727, 2.313], [0.007, 2.911, 3.859], [-1.254, 0.724, 3.859], [-10.075, 2.907, 3.854], [-11.334, 0.732, 3.861], [-7.558, 2.912, 3.846], [-8.815, 0.728, 3.85], [-5.03, 2.914, 3.843], [-6.296, 0.724, 3.842], [-2.516, 2.904, 3.858], [-3.771, 0.732, 3.851], [-5.037, 1.459, 4.357], [-6.295, 3.633, 4.35], [-3.774, 3.639, 4.361], [-10.072, 1.454, 4.366], [-2.51, 1.451, 4.367], [-7.553, 1.459, 4.355], [-8.816, 3.637, 4.356], [-11.326, 3.639, 4.377], [-12.591, 1.457, 4.373], [-1.256, 3.63, 4.373], [-6.295, 3.637, 5.886], [-5.034, 1.462, 5.898], [-7.553, 1.465, 5.895], [-8.803, 3.635, 5.9], [-3.782, 3.641, 5.904], [-10.064, 1.458, 5.915], [-2.519, 1.455, 5.913], [-11.33, 3.633, 5.933], [-12.585, 1.448, 5.929], [-1.254, 3.627, 5.927], [-7.54, 0.01, 6.403], [-6.293, 2.192, 6.394], [-5.05, 0.007, 6.404], [-8.802, 2.189, 6.409], [-3.782, 2.19, 6.41], [-10.058, 4.361, 6.418], [-11.324, 2.174, 6.434], [-2.521, 4.357, 6.418], [-1.26, 2.17, 6.435], [-12.591, 4.353, 6.442], [-6.294, 2.212, 7.944], [-7.546, 0.033, 7.97], [-10.061, 4.361, 7.974], [-5.042, 0.036, 7.971], [-3.782, 2.196, 7.97], [-2.521, 4.36, 7.975], [-8.806, 2.192, 7.971], [-11.326, 2.167, 8.011], [-1.261, 2.167, 8.011], [-12.584, 4.338, 8.01], [-6.295, 0.811, 8.435], [-3.808, 0.768, 8.451], [-8.775, 0.765, 8.455], [-2.515, 2.885, 8.468], [-10.071, 2.886, 8.471], [-5.032, 2.928, 8.476], [-7.556, 2.926, 8.476], [-12.589, 2.862, 8.524], [-1.287, 0.71, 8.523], [-11.295, 0.71, 8.526], [-6.293, 3.875, 10.043], [-9.556, 4.134, 10.126], [-3.039, 4.128, 10.124], [-12.59, 4.238, 10.187], [-1.523, 1.988, 10.515], [-11.069, 1.989, 10.52], [-7.898, 1.816, 10.569], [-4.695, 1.812, 10.573], [-7.877, 3.891, 11.693], [-4.713, 3.89, 11.694], [-11.027, 3.945, 11.779], [-1.562, 3.942, 11.777], [-9.451, 2.998, 12.052], [-3.138, 2.996, 12.052], [-6.295, 2.953, 12.047], [-12.588, 3.04, 12.08], [-6.293, 0.749, 12.93], [-9.433, 0.789, 12.952], [-3.152, 0.788, 12.952], [-12.588, 0.824, 12.981], [-1.577, 2.96, 13.866], [-4.723, 2.929, 13.833], [-7.862, 2.93, 13.833], [-11.009, 2.959, 13.865], [-1.575, 0.847, 14.764], [-4.722, 0.829, 14.748], [-7.862, 0.829, 14.748], [-11.01, 0.846, 14.764], [-3.151, 1.742, 15.121], [-6.293, 1.732, 15.111], [-9.436, 1.742, 15.12], [-12.588, 1.753, 15.132], [-3.149, 4.002, 16.038], [-6.292, 3.995, 16.031], [-9.437, 4.002, 16.037], [-12.588, 4.009, 16.044], [-1.574, 1.826, 16.916], [-4.719, 1.819, 16.909], [-7.862, 1.818, 16.907], [-11.011, 1.824, 16.915], [-1.573, 3.928, 17.836], [-4.718, 3.924, 17.83], [-7.864, 3.922, 17.827], [-11.013, 3.926, 17.833], [-3.144, 3.02, 18.193], [-6.289, 3.015, 18.186], [-9.437, 3.016, 18.187], [-12.587, 3.021, 18.194], [-3.143, 0.764, 19.117], [-6.287, 0.757, 19.109], [-9.438, 0.757, 19.108], [-12.588, 0.764, 19.116], [-1.571, 2.948, 19.99], [-4.714, 2.943, 19.985], [-7.862, 2.935, 19.976], [-11.014, 2.94, 19.982], [-1.57, 0.849, 20.912], [-4.712, 0.842, 20.906], [-7.861, 0.83, 20.891], [-11.016, 0.838, 20.9], [-3.141, 1.755, 21.276], [-6.286, 1.738, 21.261], [-9.44, 1.734, 21.256], [-12.59, 1.752, 21.273], [-3.141, 4.016, 22.191], [-6.285, 3.989, 22.164], [-9.44, 3.982, 22.149], [-12.59, 4.011, 22.187]]}, "structure_relaxed_in_r2scan": {"lattice_angstrom": [[0.0, 4.361, 0.0], [-12.589, 0.0, 0.0], [4.591, 1.161, 36.05]], "species": ["Ti", "Ti", "Ti", "Ti", "B", "B", "B", "B", "B", "B", "B", "B", "Ti", "Ti", "Ti", "Ti", "Ti", "Ti", "Ti", "Ti", "C", "C", "C", "C", "C", "C", "C", "C", "C", "C", "C", "C", "C", "C", "C", "C", "C", "C", "C", "C", "C", "C", "C", "C", "C", "C", "C", "C", "C", "C", "C", "C", "C", "C", "C", "C", "C", "C", "C", "C", "C", "C", "C", "C", "C", "C", "C", "C", "C", "C", "C", "C", "C", "C", "C", "C", "C", "C", "C", "C", "C", "C", "C", "C", "C", "C", "C", "C", "C", "C", "C", "C", "C", "C", "C", "C", "C", "C", "C", "C", "C", "C", "C", "C", "C", "C", "C", "C", "C", "C", "C", "C", "C", "C", "C", "C", "C", "C", "C", "C", "C", "C", "C", "C", "C", "C", "C", "C", "C", "C", "C", "C", "C", "C", "C", "C", "C", "C", "C", "C", "C", "C", "C", "C", "C", "C", "C", "C", "C", "C", "C", "C", "C", "C", "C", "C", "C", "C", "C", "C", "C", "C", "C", "C", "C", "C", "C", "C", "C", "C", "C", "C", "C", "C", "C", "C", "C", "C", "C", "C", "C", "C", "C", "C", "C", "C", "C", "C", "C", "C", "C", "C", "C", "C", "C", "C", "C", "C", "C", "C", "Ti", "Ti", "Ti", "Ti", "Ti", "Ti", "Ti", "Ti", "B", "B", "B", "B", "B", "B", "B", "B", "Ti", "Ti", "Ti", "Ti", "Ti", "Ti", "Ti", "Ti", "B", "B", "B", "B", "B", "B", "B", "B", "Ti", "Ti", "Ti", "Ti", "Ti", "Ti", "Ti", "Ti", "B", "B", "B", "B", "B", "B", "B", "B", "Ti", "Ti", "Ti", "Ti", "Ti", "Ti", "Ti", "Ti", "B", "B", "B", "B", "B", "B", "B", "B", "Ti", "Ti", "Ti", "Ti"], "cartesian_positions_angstrom": [[-12.454, 0.629, -12.998], [-3.022, 0.641, -12.982], [-9.297, 0.661, -12.974], [-6.168, 0.673, -12.96], [-12.456, 2.778, -12.106], [-6.161, 2.838, -12.072], [-9.319, 2.821, -12.092], [-3.002, 2.793, -12.096], [-1.432, 1.851, -11.809], [-10.892, 1.847, -11.773], [-4.582, 1.861, -11.715], [-7.738, 1.894, -11.72], [-4.533, 3.961, -10.651], [-7.765, 4.01, -10.642], [-10.937, 3.873, -10.607], [-1.411, 3.817, -10.568], [-12.487, 1.604, -10.208], [-2.925, 1.656, -10.171], [-9.363, 1.772, -10.122], [-6.161, 1.914, -10.052], [-1.275, 0.745, -8.53], [-12.588, 2.966, -8.515], [-11.296, 0.735, -8.51], [-7.551, 2.87, -8.486], [-5.035, 2.902, -8.475], [-2.518, 2.948, -8.49], [-10.075, 2.936, -8.475], [-3.818, 0.699, -8.473], [-8.774, 0.665, -8.449], [-6.312, 0.642, -8.434], [-1.261, 3.657, -8.01], [-12.587, 1.476, -8.017], [-11.329, 3.656, -8.001], [-2.522, 1.464, -7.996], [-3.777, 3.633, -7.982], [-5.042, 1.427, -7.977], [-10.064, 1.453, -7.985], [-8.808, 3.607, -7.968], [-7.554, 1.409, -7.962], [-6.296, 3.595, -7.952], [-0.0, 1.47, -6.445], [-1.264, 3.659, -6.437], [-11.332, 3.649, -6.433], [-2.526, 1.465, -6.433], [-3.786, 3.632, -6.42], [-10.063, 1.454, -6.424], [-5.052, 1.448, -6.41], [-8.81, 3.62, -6.411], [-6.304, 3.613, -6.401], [-7.55, 1.445, -6.405], [-1.261, 2.199, -5.938], [-11.329, 2.192, -5.932], [-0.002, 0.014, -5.927], [-10.071, 0.0, -5.915], [-2.526, 0.009, -5.923], [-3.786, 2.181, -5.916], [-8.809, 2.173, -5.905], [-5.045, 4.353, -5.907], [-6.301, 2.169, -5.89], [-7.557, 4.352, -5.901], [-11.333, 2.182, -4.379], [-1.258, 2.187, -4.381], [0.0, 0.009, -4.374], [-2.517, 0.004, -4.374], [-10.07, -0.002, -4.369], [-3.779, 2.178, -4.368], [-8.815, 2.179, -4.364], [-6.296, 2.175, -4.354], [-7.558, -0.003, -4.364], [-5.038, 4.359, -4.366], [-3.778, 0.724, -3.856], [-5.037, 2.906, -3.852], [-1.259, 0.733, -3.862], [-2.519, 2.909, -3.862], [-11.328, 0.73, -3.859], [-0.0, 2.912, -3.864], [-8.814, 0.728, -3.851], [-10.075, 2.905, -3.856], [-6.298, 0.722, -3.848], [-7.556, 2.906, -3.85], [-3.777, 0.727, -2.313], [-5.036, 2.907, -2.313], [-1.259, 0.727, -2.313], [-2.518, 2.907, -2.313], [-11.33, 0.727, -2.313], [0.0, 2.907, -2.313], [-8.812, 0.727, -2.313], [-10.071, 2.907, -2.313], [-6.294, 0.727, -2.313], [-7.553, 2.907, -2.313], [-2.518, 1.454, -1.799], [-3.777, 3.634, -1.799], [0.0, 1.454, -1.799], [-1.259, 3.634, -1.799], [-10.071, 1.454, -1.799], [-11.33, 3.634, -1.799], [-7.553, 1.454, -1.799], [-8.812, 3.634, -1.799], [-5.036, 1.454, -1.799], [-6.294, 3.634, -1.799], [-2.518, 1.454, -0.257], [-3.777, 3.634, -0.257], [0.0, 1.454, -0.257], [-1.259, 3.634, -0.257], [-10.071, 1.454, -0.257], [-11.33, 3.634, -0.257], [-7.553, 1.454, -0.257], [-8.812, 3.634, -0.257], [-5.036, 1.454, -0.257], [-6.294, 3.634, -0.257], [-1.259, 2.18, 0.257], [-2.518, 4.361, 0.257], [-11.33, 2.18, 0.257], [0.0, 4.361, 0.257], [-8.812, 2.18, 0.257], [-10.071, 4.361, 0.257], [-6.294, 2.18, 0.257], [-7.553, 4.361, 0.257], [-3.777, 2.18, 0.257], [-5.036, 4.361, 0.257], [-1.259, 2.18, 1.799], [-2.518, 4.361, 1.799], [-11.33, 2.18, 1.799], [0.0, 4.361, 1.799], [-8.812, 2.18, 1.799], [-10.071, 4.361, 1.799], [-6.294, 2.18, 1.799], [-7.553, 4.361, 1.799], [-3.777, 2.18, 1.799], [-5.036, 4.361, 1.799], [0.0, 2.907, 2.313], [-1.259, 0.727, 2.313], [-10.071, 2.907, 2.313], [-11.33, 0.727, 2.313], [-7.553, 2.907, 2.313], [-8.812, 0.727, 2.313], [-5.036, 2.907, 2.313], [-6.294, 0.727, 2.313], [-2.518, 2.907, 2.313], [-3.777, 0.727, 2.313], [-0.0, 2.902, 3.864], [-1.261, 0.726, 3.861], [-10.071, 2.908, 3.86], [-11.329, 0.726, 3.86], [-7.553, 2.907, 3.85], [-8.812, 0.727, 3.853], [-5.037, 2.908, 3.851], [-6.292, 0.726, 3.846], [-2.517, 2.906, 3.86], [-3.778, 0.724, 3.852], [-5.035, 1.455, 4.364], [-6.295, 3.637, 4.358], [-3.778, 3.634, 4.367], [-10.07, 1.452, 4.372], [-2.522, 1.451, 4.372], [-7.551, 1.453, 4.363], [-8.81, 3.636, 4.366], [-11.331, 3.632, 4.378], [-12.589, 1.445, 4.377], [-1.259, 3.632, 4.376], [-6.293, 3.641, 5.893], [-5.042, 1.46, 5.903], [-7.55, 1.459, 5.902], [-8.808, 3.636, 5.91], [-3.783, 3.634, 5.912], [-10.07, 1.455, 5.919], [-2.523, 1.45, 5.92], [-11.326, 3.624, 5.934], [-12.593, 1.442, 5.929], [-1.259, 3.627, 5.932], [-7.543, 0.005, 6.407], [-6.297, 2.197, 6.4], [-5.046, 0.007, 6.408], [-8.804, 2.187, 6.416], [-3.786, 2.185, 6.418], [-10.061, 4.36, 6.428], [-11.334, 2.166, 6.434], [-2.527, 4.356, 6.428], [-1.262, 2.169, 6.434], [-12.586, 4.346, 6.447], [-6.294, 2.222, 7.948], [-7.548, 0.036, 7.97], [-10.068, 4.358, 7.989], [-5.04, 0.035, 7.971], [-3.778, 2.192, 7.976], [-2.521, 4.358, 7.989], [-8.809, 2.193, 7.975], [-11.327, 2.161, 8.005], [-1.263, 2.158, 8.006], [-12.587, 4.335, 8.02], [-6.294, 0.816, 8.432], [-3.818, 0.769, 8.46], [-8.771, 0.77, 8.459], [-2.517, 2.874, 8.481], [-10.07, 2.874, 8.48], [-5.036, 2.928, 8.48], [-7.552, 2.928, 8.48], [-12.59, 2.845, 8.519], [-1.282, 0.712, 8.523], [-11.306, 0.716, 8.522], [-6.291, 3.888, 10.042], [-9.519, 4.108, 10.148], [-3.062, 4.11, 10.149], [-12.586, 4.214, 10.211], [-1.526, 1.974, 10.586], [-11.058, 1.973, 10.587], [-7.907, 1.825, 10.649], [-4.674, 1.826, 10.65], [-7.869, 3.937, 11.711], [-4.713, 3.938, 11.711], [-11.023, 3.967, 11.793], [-1.56, 3.968, 11.794], [-9.452, 3.009, 12.093], [-3.131, 3.01, 12.093], [-6.291, 2.976, 12.068], [-12.586, 3.038, 12.107], [-6.291, 0.78, 12.958], [-9.428, 0.804, 12.977], [-3.154, 0.803, 12.978], [-12.586, 0.828, 13.0], [-1.573, 2.972, 13.889], [-4.718, 2.956, 13.852], [-7.864, 2.956, 13.852], [-11.01, 2.972, 13.888], [-1.576, 0.85, 14.778], [-4.723, 0.839, 14.765], [-7.858, 0.838, 14.764], [-11.006, 0.849, 14.777], [-3.149, 1.766, 15.14], [-6.291, 1.762, 15.128], [-9.434, 1.766, 15.139], [-12.586, 1.774, 15.15], [-3.145, 4.015, 16.056], [-6.29, 4.01, 16.054], [-9.437, 4.014, 16.058], [-12.586, 4.02, 16.06], [-1.574, 1.836, 16.932], [-4.72, 1.831, 16.922], [-7.862, 1.83, 16.918], [-11.008, 1.835, 16.929], [-1.571, 3.953, 17.844], [-4.716, 3.949, 17.84], [-7.864, 3.948, 17.84], [-11.012, 3.951, 17.843], [-3.145, 3.029, 18.208], [-6.29, 3.024, 18.205], [-9.437, 3.024, 18.205], [-12.586, 3.027, 18.209], [-3.142, 0.786, 19.129], [-6.287, 0.78, 19.118], [-9.441, 0.779, 19.118], [-12.589, 0.784, 19.13], [-1.571, 2.966, 19.993], [-4.717, 2.963, 19.992], [-7.864, 2.956, 19.99], [-11.012, 2.96, 19.991], [-1.57, 0.854, 20.92], [-4.714, 0.852, 20.91], [-7.862, 0.842, 20.9], [-11.017, 0.846, 20.908], [-3.14, 1.779, 21.283], [-6.284, 1.768, 21.273], [-9.441, 1.763, 21.271], [-12.593, 1.774, 21.284], [-3.144, 4.022, 22.192], [-6.287, 4.009, 22.169], [-9.439, 3.999, 22.154], [-12.586, 4.017, 22.196]]}}], "notes_on_the_results": {"notes": ["the search could add or remove atoms at the chemical potentials given, as if from a reservoir, and the interface energy includes what that gained; had the two crystals been their only source, with pure elements left over, the same cells would give 3.87 J/m², or less if those elements reacted in turn"]}, "run_times": ["structure search with the learned potential PET-MAD, 3 runs (257 to 273 atoms): 1,496 to 1,913 s each on 16 vCPUs (AMD EPYC).", "r²SCAN relaxation in our DFT code (268 atoms): 796 s on 16 vCPUs (AMD EPYC).", "r²SCAN single point in our DFT code (268 atoms): 1,265 s on 16 vCPUs (Intel Xeon)."]}